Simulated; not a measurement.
{"formula": "MgMnScS4", "space_group": "C2/c", "property": "electric field gradients and quadrupole couplings", "method": {"name": "r²SCAN", "program": "dft", "known_error": "In our tests on 74 crystals, none a known magnet or with a U, 83 quadrupole couplings lay typically 10% from the measured ones, but small ones can be far off, and in four salts with nearly degenerate d orbitals Fe's Mössbauer splittings were mostly 1.6 to 3 times too large."}, "notes": ["The gradients are for atoms at rest. Vzz is the tensor's principal value of largest size. A coupling is the size of eQVzz/h, for the isotope's tabulated quadrupole moment Q (Stone, IAEA, INDC(NDS)-0833, 2021). A site's number counts its element's sites in the structure's order.", "The gradients are those of the magnetic state, whose order, uneven filling of the orbitals or slight distortion can give a site a gradient or an asymmetry that the structure's symmetry forbids. Where it makes a site's atoms differ, the largest is given. An NQR line leaves out the hyperfine field of that order, which would split it.", "The remaining notes are on the crystal's structure and ground state.", "r²SCAN can choose the wrong magnetic order, or give one to a crystal that really has none."], "caution": "Some of these results are doubtful; see the notes after them.", "structure": {"cell": {"a": 10.226, "b": 10.247, "c": 7.491, "beta": 132.66}, "sites": [["Mg", "4e", 0, 0.3814, 0.25], ["Mn", "4c", 0.25, 0.25, 0], ["Sc", "4a", 0, 0, 0], ["S", "8f", 0.0131, 0.2482, 0.9916], ["S", "8f", 0.2349, 0.0164, 0.9706]], "relaxed_in": "r²SCAN", "starting_structure": "a calculated one from the Materials Project"}, "values": {"sites": {"Mg": {"Vzz_1e21_V_per_m2": -0.36, "asymmetry": 0.05, "isotope": "25Mg", "quadrupole_coupling_size_MHz": 1.76, "highest_NQR_line_MHz": 0.526}, "Mn": {"Vzz_1e21_V_per_m2": -0.66, "asymmetry": 0.88, "isotope": "55Mn", "quadrupole_coupling_size_MHz": 5.23, "highest_NQR_line_MHz": 1.41}, "Sc": {"Vzz_1e21_V_per_m2": -1.44, "asymmetry": 0.84, "Vzz_axis": "at 26° to its shortest bond (to S)", "isotope": "45Sc", "quadrupole_coupling_size_MHz": 7.64, "highest_NQR_line_MHz": 1.51}, "S1": {"Vzz_1e21_V_per_m2": 5.65, "asymmetry": 0.74, "isotope": "33S", "quadrupole_coupling_size_MHz": 9.48, "highest_NQR_line_MHz": 5.15}, "S2": {"Vzz_1e21_V_per_m2": 5.73, "asymmetry": 0.47, "isotope": "33S", "quadrupole_coupling_size_MHz": 9.62, "highest_NQR_line_MHz": 4.98}}}, "ground_state": {"method": "r²SCAN", "program": "dft", "energy_above_hull_meV_per_atom": 48, "magnetic_order": "antiferromagnetic"}, "notes_on_the_results": {"notes": ["Where the asymmetry is near 1, Vzz's sign and axis say little.", "The remaining notes are on the crystal's structure and ground state.", "The crystal's relaxation began in space group Imma with 14 atoms in the primitive cell, and didn't keep that symmetry.", "Against the structure on which the magnetic orders were first compared, the lowest one's relaxation strains the crystal by up to 4.0% and shifts atoms by up to 0.11 Å.", "Without a U, the gap in r²SCAN of a compound with moments on an open d shell can be several times too narrow."]}, "run_times": {"this_property": ["r²SCAN single point with electric field gradients (28 atoms, 72 k-points, spin-polarised): 2.0 min on 16 vCPUs (AMD EPYC)."]}}